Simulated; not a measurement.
{"formula": "SrPd2SbAs", "space_group": "I4/mmm", "property": "orbital make-up of the electronic states", "method": {"name": "r²SCAN, with Löwdin's projections of the states", "program": "our DFT code", "known_error": "In our tests on 61 crystals, our DFT code and VASP agreed within 0.05 eV on a centre and 1 point on a share nine times in ten, but another choice of orbitals often changes a share by 10 to 60% of itself, and typically moves a centre by 0.1 eV, or by 0.3 for an early metal's d and 0.7 for a metal's p."}, "notes": ["Our DFT code projects the states on free atoms' orbitals, made orthogonal by Löwdin's method, and our own script averages over energy, so counts and shares are approximate.", "A shell's centre is the mean energy of the middle 80% of its filled states, over all its element's atoms, and its marks are the means around their 10% and 90% points. Its count includes its share of the bonds, so a formally empty shell has one too.", "Energies are from the Fermi level, and states are counted down to −12 eV, or −17 for Sb 5s, Sb 5p, As 4s and As 4p. A shell may have gaps between its marks, so its centre is a mean and needn't be a level. Weight in a distant band can pull a mark far out, and the centre too.", "Densities of states are of both spins, and are converged to about 5%, except beside narrow peaks and in dips. Those at the Fermi level are averaged over about 0.1 eV, so beside a steep edge they take in its tail.", "The rest of the states lies in shells that aren't named, such as most elements' outer s, or in no orbital, as between the atoms. Most metals' empty p shells aren't projected on, so their neighbours' counts and shares take in part of that weight.", "The empty d shell of Sr is projected on for the shares, and not for the counts.", "The d shell of Sr is wide enough to take in part of the neighbours' states, so its weight at the Fermi level can be too high.", "These states are calculated without spin–orbit coupling, which would split Sb 5p."], "structure": {"cell": {"a": 4.548, "c": 21.164}, "sites": [["Sr", "4e", 0, 0, 0.1301], ["Pd", "4c", 0, 0.5, 0], ["Pd", "4e", 0, 0, 0.3024], ["Sb", "4e", 0, 0, 0.4279], ["As", "4d", 0, 0.5, 0.25]], "relaxed_in": "r²SCAN", "starting_structure": "a calculated one, made by putting other elements into a structure from the Materials Project or the Crystallography Open Database and relaxing it with the learned potential PET-OMat"}, "values": {"filled_shells": {"Pd 4d": {"electrons_per_atom": 9.4, "centre_eV": -3.11, "lower_mark_eV": -5.0, "upper_mark_eV": -1.5}, "Sb 5s": {"electrons_per_atom": 1.6, "centre_eV": -9.71, "lower_mark_eV": -11.1, "upper_mark_eV": -4.7}, "Sb 5p": {"electrons_per_atom": 3.8, "centre_eV": -3.09, "lower_mark_eV": -5.3, "upper_mark_eV": -0.6}, "As 4s": {"electrons_per_atom": 1.8, "centre_eV": -11.1, "lower_mark_eV": -12.6, "upper_mark_eV": -4.1}, "As 4p": {"electrons_per_atom": 3.7, "centre_eV": -3.51, "lower_mark_eV": -5.9, "upper_mark_eV": -0.7}}, "states_at_the_fermi_level_per_eV_per_atom": 0.4, "mean_states_per_eV_per_atom_in_ranges_from_the_fermi_level": {"−1.5 to 0 eV": 0.57, "−0.3 to 0 eV": 0.39, "0 to 0.3 eV": 0.32, "0 to 1.5 eV": 0.27}, "shares_at_the_fermi_level_percent": {"Pd 4d": 29, "As 4p": 26, "Sb 5p": 23, "Sr 4d": 13, "As 4s": 3, "Sb 5s": 1, "the rest": 5}, "states_at_the_fermi_level_per_eV_per_atom_of_its_element": {"Sr 4d": 0.26, "Pd 4d": 0.28, "Sb 5s": 0.018, "Sb 5p": 0.45, "As 4s": 0.066, "As 4p": 0.51}}, "ground_state": {"method": "r²SCAN", "program": "our DFT code", "energy_above_hull_meV_per_atom": 20, "magnetic_order": "none"}, "notes_on_the_results": {"notes": ["Within 1.5 eV of the Fermi level the density of states, per eV and atom and averaged over about 0.1 eV, is highest (0.72) at −0.90 eV. Within 1.5 eV of the Fermi level it is lowest (0.22) at +1.15 eV.", "The remaining notes are on the crystal's structure and ground state.", "The crystal lies 20 meV per atom above another structure of this formula, one from OQMD in space group P4/nmm."]}, "run_times": {"this_property": ["Our DFT code, r²SCAN single point with density of states, 2 runs (10 atoms, 8×8×8 k-mesh, 15×15×15 k-mesh for the density of states): 34 to 37 s each on 16 vCPUs (AMD EPYC).", "Of these, the runs added for the analysis of the shells (methods run: r²SCAN) used 9.9 vCPU-minutes.", "Of these, the runs added for the analysis of the Fermi level (methods run: r²SCAN) used 9.1 vCPU-minutes.", "A calculation may also rest on runs that weren't added for it."]}}